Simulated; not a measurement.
{"formula": "WRuIr6", "space_group": "P4/mmm", "property": "plasma frequency and Fermi velocity", "method": {"name": "r²SCAN", "program": "The DFT code and BoltzTraP2 26.3.1", "known_error": "In our tests on 28 metals, its plasma frequencies missed the measured ones by 13% in the median and were mostly too high, most of all in the magnets Fe and FeSn, at 1.7 and 2.6 times the measured."}, "notes": ["BoltzTraP2 interpolated the bands from 2873 irreducible k-points. The sums over the Fermi surface are at 300 K, without spin–orbit coupling. The plasma frequency is Drude's, unscreened. All electrons are taken to have one mean free path λ, which isn't calculated. Correlations that make electrons heavier are left out."], "values": {"plasma_frequency_eV": 6.41, "rms_fermi_velocity_1e5_m_per_s": 5.21, "resistivity_times_mean_free_path_1e-16_ohm_m2": 6.64, "lowest_plasma_frequency_eV": 6.09, "highest_plasma_frequency_eV": 6.56, "resistivity_times_mean_free_path_along_best_axis_1e-16_ohm_m2": 6.52, "resistivity_times_mean_free_path_along_worst_axis_1e-16_ohm_m2": 6.9}, "structure": {"cell": {"a": 5.447, "c": 3.847}, "sites": [["W", "1a", 0, 0, 0], ["Ru", "1c", 0.5, 0.5, 0], ["Ir", "2f", 0, 0.5, 0], ["Ir", "4k", 0.25, 0.25, 0.5]], "relaxed_in": "r²SCAN", "starting_structure": "a calculated one from the Alexandria database"}, "ground_state": {"method": "r²SCAN", "program": "dft", "energy_above_hull_meV_per_atom": 54, "magnetic_order": "none"}, "notes_on_the_results": {"notes": ["The plasma frequency is 6.56 eV in the ab plane and 6.09 along c, with a root mean square of 6.41. On their own k-mesh, these sums have 0.83 states per eV and atom at the Fermi level.", "The resistivity times λ is 6.52 × 10⁻¹⁶ Ω m² in the ab plane and 6.90 along c, with a harmonic mean of 6.64."]}, "run_times": {"this_property": ["r²SCAN single point with band energies, 2 runs (8 atoms, 350 k-points): 19 s (bands at 80 k-points) and 28 s (bands at 180 k-points) on 4 vCPUs (Intel Xeon).", "r²SCAN single point with band energies, 9 runs (8 atoms, 350 k-points): from 12 s (bands at 440 k-points) to 29 s (bands at 1,080 k-points) on 16 vCPUs (Intel Xeon), summing to 3.0 min.", "BoltzTraP2, band interpolation and Boltzmann transport, 5 runs (8 atoms, 11 bands): from 6 s (80 irreducible k-points) to 79 s (2,873 irreducible k-points) on 4 vCPUs (AMD EPYC), summing to 2.1 min.", "Together these used 60 vCPU-minutes."]}}